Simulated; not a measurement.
{"formula": "TiAuGaAl", "space_group": "Pmmm", "property": "Bader charges", "method": {"name": "r²SCAN, with Bader's analysis of the density", "program": "our DFT code", "known_error": "In our tests on over 100 crystals, our DFT code's and VASP's mean charges of an element differed by 0.01 e in the median, and by about 0.3 e at most, in perchlorates, where our DFT code's match a calculation with all the electrons."}, "notes": ["A Bader charge is not an oxidation state: in a salt it's usually smaller, and in an alloy it also counts how the atoms share the space.", "Our own script averages the atoms' charges, and gives any maximum of the density on a bond between two like atoms of a non-metal or metalloid to those atoms.", "Electrons between the atoms, as in an electride, count as an atom's unless the density has a maximum there.", "The values leave out spin–orbit coupling."], "values": {"mean_charges_e": {"Ti": 1.25, "Au": -1.86, "Ga": -0.39, "Al": 1.0}, "mean_basin_volumes_Å3": {"Ti": 10.8, "Au": 24.6, "Ga": 16.7, "Al": 10.8}}, "structure": {"cell": {"a": 3.851, "b": 3.96, "c": 4.135}, "sites": [["Ti", "1a", 0, 0, 0], ["Au", "1g", 0, 0.5, 0.5], ["Ga", "1f", 0.5, 0.5, 0], ["Al", "1d", 0.5, 0, 0.5]], "relaxed_in": "r²SCAN", "starting_structure": "a calculated one from the Alexandria database"}, "ground_state": {"method": "r²SCAN", "program": "our DFT code", "energy_above_hull_meV_per_atom": 19, "magnetic_order": "none"}, "run_times": {"this_property": ["Our DFT code, r²SCAN single point with Bader charges (4 atoms, 3,168 k-points): 28 s on 4 vCPUs (AMD EPYC)."]}}